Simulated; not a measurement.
{"formula": "CsPdHCl6", "space_group": "P-1", "property": "orbital make-up of the electronic states", "method": {"name": "r²SCAN+rVV10, with Löwdin's projections of the states", "program": "our DFT code", "known_error": "In our tests on 61 crystals, our DFT code and VASP agreed within 0.05 eV on a centre and 1 point on a share nine times in ten, but another choice of orbitals often changes a share by 10 to 60% of itself, and typically moves a centre by 0.1 eV, or by 0.3 for an early metal's d and 0.7 for a metal's p."}, "notes": ["Our DFT code projects the states on free atoms' orbitals, made orthogonal by Löwdin's method, and our own script averages over energy, so counts and shares are approximate.", "A shell's centre is the mean energy of the middle 80% of its filled states, over all its element's atoms, and its marks are the means around their 10% and 90% points. Its count includes its share of the bonds, so a formally empty shell has one too.", "Energies are from the valence-band top, and states are counted down to −12 eV, or −17 for Cs 5p and Cl 3p. A shell may have gaps between its marks, so its centre is a mean and needn't be a level. Weight in a distant band can pull a mark far out, and the centre too.", "The shares of the highest filled and the lowest empty state are means over any states that are degenerate with them. Those within 0.3 eV can differ, since a flatter band nearby can outweigh that state.", "The rest of the states lies in shells that aren't named, such as most elements' outer s, or in no orbital, as between the atoms. Most metals' empty p shells aren't projected on, so their neighbours' counts and shares take in part of that weight.", "The empty d shell of Cs isn't projected on, so the other atoms' shares take in part of that weight.", "These states are calculated without spin–orbit coupling, which would split Cs 5p.", "The remaining notes are on the crystal's structure and ground state.", "In our tests on compounds of Rh, Ir, Pd, Pt or Au with oxygen or a halogen, the gap in r²SCAN+rVV10 was typically 30 to 50% narrower than HSE06's, which may itself be too wide."], "caution": "The crystal's structure or ground state is in some doubt; see the notes after the results.", "values": {"filled_shells": {"Cs 5p": {"electrons_per_atom": 6.0, "centre_eV": -6.01, "lower_mark_eV": -6.1, "upper_mark_eV": -5.4}, "Pd 4d": {"electrons_per_atom": 8.2, "centre_eV": -3.69, "lower_mark_eV": -5.0, "upper_mark_eV": -0.9}, "H 1s": {"electrons_per_atom": 0.5, "centre_eV": -6.23, "lower_mark_eV": -6.6, "upper_mark_eV": -4.1}, "Cl 3p": {"electrons_per_atom": 5.4, "centre_eV": -1.8, "lower_mark_eV": -4.7, "upper_mark_eV": -0.3}}, "shares_within_0.3_eV_of_the_valence_band_top_percent": {"Cl 3p": 94, "Pd 4d": 5, "the rest": 1}, "shares_within_0.3_eV_of_the_conduction_band_bottom_percent": {"Cl 3p": 61, "Pd 4d": 35, "the rest": 4}, "shares_of_the_highest_filled_state_percent": {"Cl 3p": 91, "Pd 4d": 8, "the rest": 1}, "shares_of_the_lowest_empty_state_percent": {"Cl 3p": 59, "Pd 4d": 36, "the rest": 4}}, "structure": {"cell": {"a": 5.938, "b": 6.181, "c": 6.386, "alpha": 77.5, "beta": 77.07, "gamma": 92.42}, "sites": [["Cs", "1a", 0, 0, 0], ["Pd", "1h", 0.5, 0.5, 0.5], ["H", "1g", 0, 0.5, 0.5], ["Cl", "2i", 0.2732, 0.5528, 0.8291], ["Cl", "2i", 0.1736, 0.3313, 0.4314], ["Cl", "2i", 0.42, 0.8431, 0.3101]], "relaxed_in": "r²SCAN+rVV10", "starting_structure": "a calculated one from the Alexandria database"}, "ground_state": {"method": "r²SCAN+rVV10", "program": "our DFT code", "energy_above_hull_meV_per_atom": 45, "magnetic_order": "none"}, "notes_on_the_results": {"notes": ["The highest energy at which Cs 5p holds most of the states is −5.89 eV, and the next band begins 0.60 eV above that.", "The remaining notes are on the crystal's structure and ground state.", "The crystal's relaxation moved far from the starting structure."]}, "run_times": {"this_property": ["Our DFT code, r²SCAN+rVV10 single point with density of states (9 atoms, 80 k-points, 810-point k-mesh for the density of states): 41 s on 16 vCPUs (Intel Xeon)."]}}